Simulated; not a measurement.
{"step": "Ru(hfac)(CO)2* → Ru(CO)2* + hfac*", "abbreviations": {"hfac": "hexafluoroacetylacetonate, C5HO2F6"}, "face": "Ru(0001)", "about": "Part of a network of reactions for the thermal atomic layer deposition of Ru on itself. The slab was cut from the crystal at rev-vdW-DF2's lattice (a = 2.711, c = 4.276 Å), and is 6.4 Å thick, with its lowest 50% of atoms held. In rev-vdW-DF2's tests of this slab with Cl, CO and an adatom, a finer k-mesh than the energies' moved an energy of adsorption by up to 0.01 eV (0.5%), a wider cell (where the site was the same) by 0.01 eV (0.6%), and more held layers by 0.07 eV (3.3%), where the percentages are of those energies' mean size.", "method": "Plane-wave PAW DFT in our DFT code. rev-vdW-DF2 made the structures and vibrations, from starts that learned potentials proposed, and r²SCAN+rVV10, optB88-vdW and RPBE are single points on those structures. optB88-vdW is close kin to rev-vdW-DF2, so their agreement shows little, and RPBE has no dispersion, so it binds large fragments too weakly. A star marks what is adsorbed. Each fragment is alone in its cell on a clean face, where a film that grows is crowded and rough. Energies are electronic, with no zero-point energy unless they say so. The slab is Ru100, with its lowest 50 atoms held, in a cell of 1.59 nm² by 25 Å, with a dipole correction. Its k-mesh is 2×2 shifted for structures and 3×3 shifted for energies, which are extrapolated from a Gaussian smearing of 0.2 eV. Each energy had a search for lower electronic states. rev-vdW-DF2's also tested for a magnet, and the other methods have spin only where it found one. Wavenumbers are with the slab held still, so by the reduced mass the stretch of a bond to one of its atoms is too low, by up to about half where that atom is much the lighter. Reactants and products are each at their lowest found, and apart, from runs that aren't among those timed here. Atoms count as bonded within 1.22 times the sum of their covalent radii plus 0.1 Å, and hollows of different stacking aren't told apart.", "search": "The learned potential PET-MAD began 32 scans, and refined the lowest, which it also tried at 24 other places. Another learned potential climbed from 32 copies of the lowest tops. DFT tried 4 of the lowest paths, and a lower one may exist. Moves between sites and conformers are taken to be faster than the step. One calculator jumped between all these structures, which is the likely cause of any warning on its trajectory's energy.", "known_errors": ["Against 15 barriers of small molecules on Ru, Rh, Ir and NiAl, derived from measurements (three are those of functionals that match molecular beams, one of them RPBE), the mean absolute error was 0.41 eV (46% of the mean size) in rev-vdW-DF2, 0.50 (55%) in r²SCAN+rVV10, 0.35 (39%) in optB88-vdW and 0.16 (18%) in RPBE. On average rev-vdW-DF2 put the 7 from the gas 0.56 eV (77%) too low, the 5 splittings on the surface 0.29 eV (31%) too low and the 3 recombinations 0.28 eV (22%) too high. In rev-vdW-DF2, 29 differences between them of over 0.2 eV (0.87 on average) were 58% off, and 86% had the right sign. So rev-vdW-DF2 missed our pass mark (0.2 eV and 25%, with differences under 50% off and 85% right in sign). RPBE met it. Trends between faces are barely tested. No measured case had a halogen, a precursor or a large ligand, or was on Mo or a silicide.", "In all 26 whole reactions that were checked against tabulated enthalpies (of metal halides, carbonyls and RuO₄), all four methods put the way from the gaseous precursor to the film too far uphill, by a mean 1.6 to 1.9 eV a molecule (47% to 57% of the mean size). Their spread doesn't show this error, and how it's shared among the steps is unknown.", "A random 162 steps were searched again on PET-MAD alone, about three times as hard and from another seed. In rev-vdW-DF2 its top was over 0.1 eV lower (about 14% of a typical barrier) in 24, and that much higher in 11. Only 10 of the lower ones were converged saddles that lead to the products, and those were at most 0.5 eV lower.", "As a test of the program alone, VASP made r²SCAN+rVV10 single points on the same structures for 1099 steps of smaller fragments without spin. Its barriers differed from our DFT code's by a mean 0.004 eV (0.6% of their mean size), and by at most 0.03."], "outcome": "The top is a saddle that was converged on DFT's forces, with a negative curvature along its mode. DFT relaxations from its two sides gave the structures before and after it. Those could stop at 0.05 eV/Å, so either may be a shelf and no true minimum. The Ru–O distance is already 2.41 Å in the minimum before this saddle, which is past what counts as a bond. DFT also followed that first stretch, and its top lies 0.01 eV lower in rev-vdW-DF2, though that is no converged saddle.", "top_above_the_reactants_eV": {"rev-vdW-DF2": 0.63, "r²SCAN+rVV10": 0.66, "optB88-vdW": 0.68, "RPBE": 0.54, "range": "0.14 eV, 22% of their mean size (0.05 eV without RPBE)"}, "reaction_energy_eV": {"rev-vdW-DF2": -0.01, "r²SCAN+rVV10": -0.05, "optB88-vdW": 0.16, "RPBE": 0.12, "range": "0.21 eV, of values near zero (0.21 eV without RPBE)", "signs": "differ"}, "rates": {"about": "By transition-state theory, at kT/h over the highest in free energy of the top and the two sides, with no tunnelling, diffusion or count of equivalent paths. Where two fragments meet, a constant is per site, and is to be multiplied by both coverages. The adsorbate's atoms vibrate harmonically on a rigid slab, with imaginary modes and those under 50 cm⁻¹ raised to that, which understates the entropy of what is loosely bound.", "°C": [200, 300, 400], "forward": {"rev-vdW-DF2_zero_point_change_to_the_top_eV": -0.02, "rev-vdW-DF2_prefactor_over_the_top_at_300_°C_per_s": "9.3e+12", "log10_rate_constant_per_s": {"rev-vdW-DF2": [6.4, 7.6, 8.4], "r²SCAN+rVV10": [6.1, 7.4, 8.2], "optB88-vdW": [5.9, 7.1, 8.0], "RPBE": [7.4, 8.4, 9.1], "range": [1.5, 1.3, 1.1], "range_without_RPBE": [0.5, 0.5, 0.4]}}, "backward": {"rev-vdW-DF2_zero_point_change_to_the_top_eV": 0.01, "rev-vdW-DF2_prefactor_over_the_top_at_300_°C_per_s": "2.8e+13", "log10_rate_constant_per_s": {"rev-vdW-DF2": [6.4, 7.7, 8.6], "r²SCAN+rVV10": [5.7, 7.1, 8.0], "optB88-vdW": [7.7, 8.7, 9.4], "RPBE": [8.8, 9.6, 10.2], "range": [3.1, 2.5, 2.2], "range_without_RPBE": [2.0, 1.6, 1.4]}}}, "in_rev-vdW-DF2": {"apart": {"Ru(hfac)(CO)2*": "Ru to 3 Ru; C to 1 Ru (×4); O to 1 Ru (×2); C to 2 Ru", "Ru(CO)2*": "Ru to 3 Ru; C to 2 Ru; O to 1 Ru; C to 3 Ru", "hfac*": "O to 2 Ru (×2); C to 1 Ru (×2); C to 2 Ru"}, "along_the_path": {"before": {"eV_against_the_top_on_the_structures_mesh": -0.01, "parting_Ru1–O6_Å": 2.41, "bonded": "Ru to 3 Ru; C to 1 Ru (×3); O to 2 Ru (×2); C to 2 Ru"}, "top": {"eV_against_the_top_on_the_structures_mesh": 0.0, "parting_Ru1–O6_Å": 2.69, "bonded": "Ru to 3 Ru; C to 1 Ru (×3); O to 1 Ru; O to 2 Ru (×2); C to 2 Ru"}, "after": {"eV_against_the_top_on_the_structures_mesh": -0.04, "parting_Ru1–O6_Å": 3.36, "bonded": "Ru to 3 Ru; C to 3 Ru; O to 1 Ru; O to 2 Ru (×2); C to 1 Ru (×2); C to 2 Ru"}}, "at_the_top": {"bonds_to_the_slab_Å": {"Ru1–Ru(s)": [2.48, 2.7, 2.96], "C2–Ru(s)": [2.04], "O3–Ru(s)": [2.29], "O6–Ru(s)": [2.17, 2.2], "C7–Ru(s)": [2.14], "C8–Ru(s)": [2.47, 2.5], "C10–Ru(s)": [2.13], "O11–Ru(s)": [2.18, 2.2]}, "own_bonds_Å": {"Ru1–C2": 1.93, "C2–O3": 1.24, "Ru1–C4": 1.87, "C4–O5": 1.16, "O6–C7": 1.41, "C7–C8": 1.46, "C8–C10": 1.46, "C10–O11": 1.39, "C10–C12": 1.53, "C12–F13": 1.37, "C12–F14": 1.35, "C12–F15": 1.35, "C7–C16": 1.53, "C16–F17": 1.36, "C16–F18": 1.36, "C16–F19": 1.35}, "bader_charge_e": -1.76, "bader_charges_e": {"Ru1": 0.51, "C2": 0.51, "O3": -1.08, "C4": 0.88, "O5": -1.1, "O6": -0.99, "C7": 0.4, "C8": -0.12, "C10": 0.42, "O11": -0.97, "C12": 1.73, "F13": -0.64, "F14": -0.61, "F15": -0.64, "C16": 1.74, "F17": -0.64, "F18": -0.61, "F19": -0.64}, "work_function_eV": {"clean": 5.29, "with_it": 5.53}, "d_band_centre_of_the_bonded_atoms_when_clean_eV": -1.46, "largest_move_of_a_slab_atom_Å": 0.16, "wavenumbers_cm-1": "16 44 46 51 52 58 60 62 87 98 120 128 158 167 196 225 232 251 275 322 327 338 349 365 372 387 410 438 444 449 480 490 513 535 546 557 607 645 682 737 754 773 872 948 971 1045 1055 1086 1088 1152 1163 1210 1214 1381 1473 1942 3084", "structure_Å": "Ru1 0.00 0.00 2.13; C2 1.73 -0.78 1.76; O3 2.86 -1.01 2.20; C4 0.50 1.40 3.26; O5 0.89 2.31 3.87; O6 -2.66 -0.18 1.77; C7 -3.82 -0.93 2.03; C8 -3.75 -2.38 2.12; H9 -4.60 -2.84 2.63; C10 -2.57 -3.23 2.01; O11 -1.33 -2.65 1.79; C12 -2.49 -4.34 3.05; F13 -1.61 -5.33 2.70; F14 -2.06 -3.86 4.24; F15 -3.69 -4.93 3.26; C16 -4.68 -0.27 3.10; F17 -5.03 1.01 2.77; F18 -4.01 -0.20 4.27; F19 -5.83 -0.96 3.33; Ru(s) 0.92 -1.33 -0.04; Ru(s) -0.47 1.15 -0.02; Ru(s) -1.76 -1.27 0.13; Ru(s) 3.60 -1.29 0.05; Ru(s) -3.18 1.05 0.02; Ru(s) -4.61 -1.29 0.07; Ru(s) -3.24 -3.67 0.04; Ru(s) -0.49 -3.62 0.02"}}, "notes": ["Whatever has over nine atoms other than H is in a wider cell than the rest. Each energy is taken against its own cell's clean slab."], "doubts": ["Some of these results are doubtful; see the notes after them."], "notes_on_the_results": {"doubts": ["Ru(CO)2* has a ligand that touches its Ru only by another atom than the usual C, which is 2.55 Å away.", "On a rigid slab the saddle has no imaginary mode, so its lowest one is left out of the rates."]}, "run_times": ["a search for a fragment's poses with the learned potential PET-MAD (119 atoms): 1,562 s on 16 vCPUs (Intel Xeon).", "a search for a step's saddles with the learned potential PET-MAD (119 atoms): 2,384 s on 16 vCPUs (AMD EPYC).", "rev-vdW-DF2 search for a saddle and its ends in our DFT code, with the learned potential PET-MAD choosing the steps, 3 runs (119 atoms): 2,168 to 6,857 s each on 16 vCPUs (AMD EPYC, Intel Xeon).", "rev-vdW-DF2 relaxation of a slab in our DFT code (100 atoms): 82 s on 16 vCPUs (AMD EPYC).", "rev-vdW-DF2 single point on a slab in our DFT code, with a search for lower electronic states, 2 runs (100 atoms): 47 to 779 s each on 16 vCPUs (AMD EPYC).", "r²SCAN+rVV10 single point on a slab in our DFT code, with a search for lower electronic states, 2 runs (100 to 119 atoms): 266 to 373 s each on 16 vCPUs (AMD EPYC).", "optB88-vdW single point on a slab in our DFT code, with a search for lower electronic states, 2 runs (100 to 119 atoms): 78 to 187 s each on 16 vCPUs (AMD EPYC, Intel Xeon).", "RPBE single point on a slab in our DFT code, with a search for lower electronic states, 2 runs (100 to 119 atoms): 54 to 101 s each on 16 vCPUs (AMD EPYC).", "searches for saddles and their ends with a learned potential, and not DFT (119 atoms): 34 s on one shared H100.", "a run of our DFT code that needed more memory (119 atoms): 818 s on 16 vCPUs (AMD EPYC).", "rev-vdW-DF2 single point on a slab in our DFT code, with a search for lower electronic states (119 atoms): 743 s on 32 vCPUs (Intel Xeon).", "rev-vdW-DF2 force constants of an adsorbate by finite differences in our DFT code, 4 runs (119 atoms): 1,073 to 1,759 s each on 16 vCPUs (AMD EPYC, Intel Xeon)."]}